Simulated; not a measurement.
{"title": "Diffusion of Fe through NbC, by C vacancies", "series": ["Fe in conducting carbides, on a non-metal's site", "Guests in NbC, on the C site"], "method": "Plane-wave PAW DFT in our DFT code, in a neutral periodic cell of the ideal crystal, of fixed size, at 0 K, with no zero-point energy or spin–orbit coupling. The learned potential PET-OMat-S 1.0 proposed starting structures, and gives none of the values. r²SCAN relaxed them with quicker settings: a 2×2×2 k-mesh, a smearing of 0.2 eV, coarser grids, larger cores for a host's late metals, and plane waves that fade out around 390 eV. r²SCAN's energies are single points at those structures, on a 5×5×5 mesh (interpolated from a coarser one) with that cutoff at 510 eV and a search for lower electronic and magnetic states, and are extrapolated from a smearing of 0.1 eV to none. PBEsol, RPBE and optB86b-vdW gave single points on the coarse mesh, with spin only where r²SCAN has moments and with those structures stretched to each one's own lattice, and take r²SCAN's correction for the mesh. As a second code, VASP repeated r²SCAN's single points on the coarse mesh, at 600 eV and with its own PAW datasets, and takes the same correction. It's left out where its run seems to have lost the guest's moment, or didn't converge.", "search": "The potential found 10 forms and tried 66 paths between them. r²SCAN then made 15 relaxations, screened the saddles that could matter by single points, and made 6 climbing-image elastic bands, from bent starts. No saddle's vibrations were calculated. The search allows one vacancy, within 5.8 Å of the guest, and at most one host atom on a wrong site, so it leaves out clusters of vacancies. This is diffusion through the perfect lattice, while in a real film grain boundaries are often much faster.", "definitions": "The migration barrier is the highest saddle of the lowest path found on which the guest can travel without end, over the defect's lowest form. The pair has to travel as a whole, so the vacancy must also get round the guest, or leave it and come back. A binding energy is positive where the two attract. The activation energies are the highest saddle over the lone guest on its site, with and without the cost of making the vacancy, and hold at low temperature while few guests are paired. But where a vacancy costs less than the binding energy, most guests on these sites are paired in equilibrium, so the one with equilibrium vacancies counts from the pair, and equals the migration barrier. Clusters aren't allowed for. A guest that prefers another sort of site has to pay that difference too. A removed host atom goes to a reservoir at either of two limits. Each is where the host meets that pure element (body-centred cubic Nb; diamond) or, if that comes first, where the other element's vacancies cost nothing. Each method has its own limits, which are named as in r²SCAN. These are outer bounds, which ignore antisites, the host's other compounds and any that the guest would form. A relaxation volume is by how much the defect would swell a free crystal, and directions are on the conventional cell's three axes.", "known_errors": "Against measurements, the main method's activation energies with equilibrium vacancies, taken at a pure element's chemical potential or midway between the two and not at these records' narrower limits, were 51% off on average (2.25 eV, and at worst 101% too high, for Mo in MoSi₂) for 10 cases in TiC, ZrC, NbC, NiAl, MoSi₂, TiSi₂, CoSi₂ and TiN, and 9 were too high. That misses our mark for the values. The other functionals erred alike. The cell's size and the search's limits explain a part. The rest, which wasn't tested, is probably that real samples are off stoichiometry, and diffuse by clusters of defects or along boundaries. So diffusion in a real film may be many decades faster. The barrier wasn't checked apart from the other terms. In tests, a final mesh 1.6 times as dense moved 9 barriers by 0.01 eV on average (0.4% of their size, and 0.03 eV at most), and 21 vacancies' formation energies by 0.03 eV on average (1.4% of their size, and 0.13 eV at most). Cells of twice the size moved 14 barriers by 0.09 eV on average (3.0% of their size, and 0.39 eV at most), and 12 vacancies' formation energies by 0.07 eV on average (2.3% of their size, and 0.29 eV at most). VASP in our DFT code's place moved 7 barriers by 0.01 eV on average (0.3% of their size, and 0.02 eV at most), and 4 vacancies' formation energies by 0.01 eV on average (0.3% of their size, and 0.02 eV at most). The search can miss a lower path or form. Of 53 routes that a test searched again, twice as hard and with other potentials, 4 ended with a saddle or a resting form over 0.1 eV lower, and 2 with one that much higher, by up to 23% of the barrier. Binding energies are less sure in proportion. The denser mesh moved 7 of them by 0.03 eV on average (9% of their size, and 0.06 eV at most), and the larger cells moved 10 by 0.04 eV (10%, and 0.14 eV at most).", "host": {"name": "NbC", "structure": "rock salt", "space_group": "Fm-3m (225)", "r²SCAN lattice constants, Å": [4.482, 4.482, 4.482], "r²SCAN bulk modulus, GPa": 311, "supercell": "128 sites, at least 12.68 Å from their images", "formation energy, eV per atom": {"r²SCAN": -0.69, "PBEsol": -0.63, "RPBE": -0.61, "optB86b-vdW": -0.65, "r²SCAN in VASP": -0.69}, "r²SCAN mean Bader charges, e": {"Nb": 1.85, "C": -1.85}}, "values": {"migration barrier, eV": {"r²SCAN": 2.11, "PBEsol": 2.12, "RPBE": 1.9, "optB86b-vdW": 2.13, "r²SCAN in VASP": 2.1}, "binding energy of the lowest pair, eV": {"r²SCAN": -0.03, "PBEsol": -0.01, "RPBE": 0.0, "optB86b-vdW": -0.01, "r²SCAN in VASP": -0.03}, "activation energy at a fixed concentration of vacancies, eV": {"r²SCAN": 2.13, "PBEsol": 2.12, "RPBE": 1.9, "optB86b-vdW": 2.14, "r²SCAN in VASP": 2.13}, "r²SCAN binding energy of a pair 5.49 Å apart, eV": -0.03, "the path's highest hop that moves the guest": {"in which": "the guest moves 1.49 Å", "its top over the lowest pair, eV": {"r²SCAN": 0.96, "PBEsol": 1.05, "RPBE": 0.85, "optB86b-vdW": 1.11}}, "directions": "That barrier is for travel in all three dimensions."}, "rates": {"about": "Each is log₁₀ of a rate in s⁻¹, as ν exp(−E/kT) with that functional's energy. ν is 14 THz, the frequency in a sine-shaped well of the limiting hop's r²SCAN height, length and mass. That leaves out the entropy and the number of equivalent hops, which can add two or more decades, and an error of 0.1 eV is 0.75 decades at 400 °C.", "one pair's passages over the highest saddle": {"100 °C": {"r²SCAN": -15.3, "PBEsol": -15.4, "RPBE": -12.5, "optB86b-vdW": -15.6}, "400 °C": {"r²SCAN": -2.6, "PBEsol": -2.7, "RPBE": -1.1, "optB86b-vdW": -2.8}, "800 °C": {"r²SCAN": 3.3, "PBEsol": 3.2, "RPBE": 4.2, "optB86b-vdW": 3.2}}}, "the lowest form, in r²SCAN": {"form": "The guest is on a site of C, 0.01 Å from its centre. Empty site: C (5.5 Å from the guest).", "guest's nearest atoms' distances, Å": {"Nb": [2.32, 2.32, 2.34, 2.34, 2.34, 2.35]}, "guest's Bader charge, e": -1.13, "guest's Bader volume, Å³": 13.6, "guest's moment, μB": 0.0, "relaxation volume, Å³": 6.6, "atoms around the guest (x y z from it, Å)": "Nb -2.32 0.01 -0.01; Nb 0.01 -2.32 -0.01; Nb 0.01 0.01 -2.34; Nb 0.00 2.34 0.00; Nb 2.34 0.00 0.00; Nb 0.02 0.02 2.35; C -2.26 -2.26 -0.01; C 0.00 -2.25 2.26; C -2.26 0.00 2.26; C 2.27 -2.25 -0.01; C -2.25 2.27 -0.01; C 2.26 2.26 0.00; C 2.27 0.00 -2.26; C 0.00 2.27 -2.26; C 0.00 -2.26 -2.27; C 2.26 0.02 2.27; C 0.02 2.26 2.27; C -2.26 0.00 -2.27"}, "the highest saddle, in r²SCAN": {"on a hop in which": "an atom of C moves 1.92 Å", "that atom's nearest atoms' distances, Å": {"Fe": [1.95], "Nb": [2.02, 2.09, 2.1]}, "guest's nearest atoms' distances, Å": {"C": [1.95], "Nb": [2.29, 2.33, 2.39, 2.39, 2.39, 2.46]}, "guest's Bader charge, e": -0.86, "guest's Bader volume, Å³": 12.9, "guest's moment, μB": 0.0, "relaxation volume, Å³": 11.2, "atoms around the guest (x y z from it, Å)": "C -1.28 -0.52 -1.37; Nb 0.06 -2.28 0.22; Nb 0.12 2.32 0.17; Nb -2.37 0.04 0.32; Nb 0.34 0.15 -2.36; Nb 2.39 -0.01 0.14; Nb 0.11 0.03 2.45; C 0.14 2.27 -2.13; C -2.15 2.26 0.17; C -2.20 -2.31 0.23; C 2.44 0.03 -2.12; C 2.35 -2.23 0.14; C -2.16 0.02 2.46; C 0.10 -2.24 2.38; C 2.37 2.27 0.15; C 0.11 2.27 2.41; C 2.35 0.01 2.39"}, "path": {"about": "Energies here are r²SCAN's with the quicker settings, over form A, which is the lowest with the final ones. These hops can be repeated without end, and each round advances the guest by 1.58 Å along [1 1 0] on average.", "forms": {"A": {"energy, eV": 0.0, "form": "The guest is on a site of C, 0.01 Å from its centre. Empty site: C (5.5 Å from the guest)."}, "B": {"energy, eV": 0.2, "form": "The guest is on a site of C, 0.08 Å from its centre. Empty site: C (3.1 Å from the guest)."}, "C": {"energy, eV": 1.75, "form": "The guest is on a site of C, 0.04 Å from its centre. Empty or shared sites: C (3.1 Å from the guest), C (3.1 Å from the guest). An atom of C lies off the sites, 1.87 Å from the guest."}, "D": {"energy, eV": 0.67, "form": "The guest lies off the sites, 1.07 Å from the nearest. Empty sites: C (1.1 Å from the guest), C (2.4 Å from the guest)."}}, "hops": [{"from": "B", "to": "C", "in which": "an atom of C moves 1.92 Å", "top, eV": 2.09}, {"from": "C", "to": "B", "in which": "an atom of C moves 1.92 Å", "top, eV": 2.09}, {"from": "B", "to": "D", "in which": "the guest moves 1.0 Å", "top, eV": 0.77}, {"from": "D", "to": "D", "in which": "the guest moves 1.49 Å", "top, eV": 0.98}, {"from": "D", "to": "B", "in which": "the guest moves 1.0 Å", "top, eV": 0.77}]}, "notes_on_the_results": {"doubts": ["In PBEsol and RPBE, unlike r²SCAN, this ideal crystal would gain by forming vacancies or its elements at any chemical potentials, so they have no values at the limits. In PBEsol that may come only from a slight distortion of the perfect supercell."]}, "run_times": ["r²SCAN relaxation of the perfect supercell, in our DFT code (128 atoms): 99 s on 16 vCPUs (AMD EPYC).", "r²SCAN single points at the full cutoff, on the fine mesh with a search for lower electronic states, and on the coarse mesh, in our DFT code, 2 runs (127 to 128 atoms): 698 to 1,009 s each on 16 vCPUs (AMD EPYC).", "single points in PBEsol, RPBE, optB86b-vdW, in our DFT code, 2 runs (127 to 128 atoms): 123 to 147 s each on 8 vCPUs (AMD EPYC).", "relaxations of a reference crystal or molecule in each functional, in our DFT code, 8 runs (1 to 8 atoms): 5 to 32 s each on 8 vCPUs (AMD EPYC, Intel Xeon).", "a search for forms and paths with the learned potential PET-OMat-S 1.0, which only proposes structures (127 atoms): 564 s on 8 vCPUs (Intel Xeon).", "a stretch of the search for the lowest path, which is many r²SCAN relaxations and elastic bands, in our DFT code (127 atoms): 631 s on one H100.", "r²SCAN single points at the full cutoff, on the fine mesh with a search for lower electronic states, and on the coarse mesh, in our DFT code, 4 runs (127 to 128 atoms): 35 to 53 s each on one H100.", "single points in PBEsol, RPBE, optB86b-vdW, in our DFT code, 2 runs (127 to 128 atoms): 12 to 39 s each on one H100.", "a search for single sites' forms with the learned potential PET-OMat-S 1.0, which only proposes structures, 2 runs (127 to 128 atoms): 63 to 370 s each on 4 vCPUs (AMD EPYC).", "r²SCAN relaxations of one site, in our DFT code, 2 runs (127 to 128 atoms): 92 to 453 s each on 8 vCPUs (AMD EPYC, AMD EPYC 9755)."]}